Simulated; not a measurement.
{"formula": "C16H8N2", "space_group": "P-1", "property": "spin–orbit splittings at the band edges", "method": {"name": "r²SCAN with spin–orbit coupling", "program": "dft", "known_error": "In our tests on 11 semiconductors with no atom heavier than tellurium, r²SCAN's split-off energies were typically 5% under the measured ones (in Carrier and Wei, arXiv:cond-mat/0403409), while its gaps are usually too narrow, and its spin splittings have had only one test against measurement (Sakano et al., arXiv:1205.3005)."}, "notes": ["The bands, and so the gap, were made self-consistent with spin–orbit coupling, with no atom moved.", "The crystal has an inversion, which with time reversal keeps every level twofold, so no band's spins are split.", "Coordinates of k are in the reciprocal axes of the conventional cell."], "caution": "The crystal's structure or ground state is in some doubt; see the notes after the results.", "structure": {"cell": {"a": 3.739, "b": 8.262, "c": 9.004, "alpha": 72.6, "beta": 78.53, "gamma": 88.38}, "sites": [["C", "2i", 0.0111, 0.2671, 0.4085], ["C", "2i", 0.0473, 0.8461, 0.6758], ["C", "2i", 0.0934, 0.1907, 0.1653], ["C", "2i", 0.2082, 0.4158, 0.3318], ["C", "2i", 0.2969, 0.344, 0.0816], ["C", "2i", 0.3547, 0.4595, 0.1667], ["C", "2i", 0.3812, 0.2747, 0.8328], ["C", "2i", 0.4434, 0.3878, 0.9172], ["H", "2i", 0.0483, 0.1022, 0.1025], ["H", "2i", 0.1001, 0.7655, 0.4652], ["H", "2i", 0.2063, 0.963, 0.6151], ["H", "2i", 0.2574, 0.502, 0.3963], ["N", "2i", 0.327, 0.1835, 0.7632]], "relaxed_in": "r²SCAN+rVV10", "starting_structure": "a measured one from the Crystallography Open Database"}, "values": {"r²SCAN_gap_without_the_coupling_eV": 1.51, "r²SCAN_gap_with_the_coupling_eV": 1.51, "valence_top_at": "zone-boundary point k = (0, 0.5, 0.5)", "conduction_bottom_at": "zone-boundary point k = (0, 0.5, 0)", "valence_spin_splitting_meV": 0, "valence_spin_splitting_coefficient_α_eV_Å": 0, "conduction_spin_splitting_meV": 0, "conduction_spin_splitting_coefficient_α_eV_Å": 0}, "ground_state": {"method": "r²SCAN+rVV10", "program": "dft", "energy_above_hull_meV_per_atom": 248, "magnetic_order": "none"}, "notes_on_the_results": {"notes": ["Without the coupling, neither edge is a threefold level that lies clear of the other bands, so no split-off energy is given.", "The remaining notes are on the crystal's structure and ground state.", "In our tests on crystals of molecules, so narrow a gap in r²SCAN+rVV10 was typically 25 to 40% narrower than HSE06's, which may itself be too narrow."]}, "run_times": {"this_property": ["r²SCAN single point, 2 runs (26 atoms): 4 s (48 k-points) and 15 s (160 k-points) on 16 vCPUs.", "r²SCAN single point with band energies, 3 runs (26 atoms, 48 k-points): from 4 s (bands at 15 k-points) to 8 s (bands at 140 k-points) on 16 vCPUs (AMD EPYC), summing to 17 s.", "r²SCAN+SOC single point with band energies (26 atoms, 48 k-points, with a search for the band edges over many further k-points): 21 s on 16 vCPUs (Intel Xeon).", "Together these used 15 vCPU-minutes."]}}